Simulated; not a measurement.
{"formula": "BaTe4O9", "space_group": "C2/c", "property": "point defect", "of": {"defect": "K on Ba's site"}, "method": {"name": "HSE06 supercell at one k-point, with the atoms held where r²SCAN left them after a search in PBEsol, and corrected for its size", "program": "VASP 6.6.1, with our DFT code for the band gap and the permittivities, and pydefect 0.10.1 for the correction"}, "notes": ["Charges from +1 to −1 were calculated, in a supercell of 112 atoms whose images lie 9.1 Å apart. There, at one mean-value k-point, away from Γ, VASP relaxed ten defect structures with PBEsol, and then, with r²SCAN, the best at each charge that the defect held. A relaxation stops, often at its first step in the second functional, once it is predicted to gain under 4 meV more in the first or 8 meV in the second, and that gain is counted. One that runs out of steps may have up to 50 meV left. The size correction (after Kumagai and Oba) uses a static permittivity of 10 to 32 by axis.", "This K has no valence electron left to give once the defect's charge is −1, so at +1 the further holes are on the host's atoms. Only the nearest neighbours are listed, so longer bonds may be left out.", "The remaining notes are on the crystal's structure and ground state.", "The gap in r²SCAN is typically 20 to 30% too narrow, by our tests."], "caution": "Some of these results are doubtful; see the notes after them.", "values": {"host_band_gap_eV": 4.3, "stable_charges": null, "transition_levels": [{"charges": "+1/-1", "above_valence_band_eV": null, "below_conduction_band_eV": null}]}, "structure": {"cell": {"a": 19.693, "b": 4.55, "c": 23.294, "beta": 113.13}, "sites": [["Ba", "8f", 0.2089, 0.2174, 0.1596], ["Te", "8f", 0.0398, 0.323, 0.6528], ["Te", "8f", 0.0831, 0.348, 0.5086], ["Te", "8f", 0.1129, 0.1727, 0.2813], ["Te", "8f", 0.197, 0.0159, 0.4498], ["O", "8f", 0.0064, 0.4975, 0.0566], ["O", "8f", 0.0602, 0.2833, 0.1822], ["O", "8f", 0.0906, 0.2145, 0.746], ["O", "8f", 0.1128, 0.2611, 0.4349], ["O", "8f", 0.1261, 0.2633, 0.6412], ["O", "8f", 0.1361, 0.311, 0.0321], ["O", "8f", 0.1672, 0.0651, 0.8607], ["O", "8f", 0.203, 0.2355, 0.2763], ["O", "8f", 0.2383, 0.1782, 0.551]], "relaxed_in": "r²SCAN", "starting_structure": "a measured one from the Crystallography Open Database"}, "ground_state": {"method": "r²SCAN", "program": "our DFT code", "energy_above_hull_meV_per_atom": 0, "magnetic_order": "none"}, "notes_on_the_results": {"notes": ["VASP then ran HSE06 on four of the defect's structures and on the perfect cell, with the atoms held. Those are the states that were stable in r²SCAN or might become so, and the hybrid hasn't tested any other charge. The valence-band top is the perfect cell's highest level, moved by r²SCAN's step from its k-point to the true top, and the gap of 4.3 eV is HSE06's by our DFT code. These values leave out spin–orbit coupling, which narrows the ground state's gap by 0.07 eV.", "The study in r²SCAN has these doubts. At a charge of +1, but for the move of the valence-band top to HSE06's, holes are bound hardly more deeply than in the perfect crystal, if at all, and may lie on the host. So that charge isn't counted. Whether a charge more positive than −1 is stable isn't known, since that turns on an energy that this method can't give. The hybrid ran only on its structures, so a level beside a charge of +1 isn't settled here either.", "As the Fermi level rises through the gap, the defect's charge seems to go from +1 to −1. (+1/−1) isn't settled, and came out 0.88 eV above the valence-band top and 3.42 eV below the conduction-band bottom. It takes more than one electron at once (negative U), and there the charge 0 lies 0.40 eV higher.", "Counting from the valence-band top, the study from r²SCAN's energies, in the same gap, has (+1/−1) at 0.85 eV. Not all of that study's levels are settled.", "At a charge of −1, it has 8 O at 2.70 to 3.23 Å, where Ba had 8 O at 2.66 to 3.19 Å. At a charge of +1, it has 7 O at 2.74 to 3.16 Å, where Ba had 8 O at 2.66 to 3.19 Å (of which 1 O is now 3.90 Å away), and one O atom has moved 1.1 Å away from the defect's site.", "HSE06 often makes so wide a gap too narrow, by a few tenths of an eV or, in the widest, by over 2 eV, so levels may lie further from one edge or both than is given, and one just inside the true gap may be missed."], "on_the_method": {"known_error": "Only two deep acceptors' levels were checked, which were 0.06 and 0.13 eV deeper than measured."}}, "run_times": {"this_property": ["Our DFT code, HSE06 single point with band energies (56 atoms, 12 k-points, bands at 3 k-points): 13 min on 32 vCPUs (AMD EPYC).", "Our DFT code, r²SCAN single point with band energies (56 atoms, 40 k-points, bands at 4 k-points): 27 s on 16 vCPUs (AMD EPYC).", "Our DFT code, r²SCAN DFPT Γ-point phonons, permittivity and Born charges with their ground state (56 atoms, 12 k-points, further k-points of its own for the field's response): 5.2 min on 16 vCPUs (AMD EPYC).", "pydefect, finite-size charge corrections, 23 runs: 2 to 4 s each on 4 vCPUs, summing to 62 s.", "Its runs, timed or not, include those on the perfect crystal, and the semilocal search for the defect's structures."]}}